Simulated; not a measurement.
{"formula": "AuGeP", "space_group": "C2", "property": "Pockels effect", "method": {"name": "r²SCAN perturbation theory for χ⁽²⁾, the Raman tensors, the Born charges and the vibrations at Γ, in a clamped cell at 0 K and at low optical frequency", "program": "The DFT code, with our own scripts for combining those by Veithen, Gonze and Ghosez's formula", "known_error": "In our tests on three crystals whose gaps in r²SCAN are under 1.5 eV, CdSe's r was 0.9 times the measured one, GaAs's 1.4 times, and CuCl's had the wrong sign."}, "notes": ["r is in Voigt's notation, with x along a, y along b and z normal to both. Symmetry gives the entries that aren't listed, and all change sign in the inverted crystal.", "Each largest value is over all polarisations of the light and directions of the field. The field's sense, which isn't given, is the one that makes r positive, and its parts' signs follow that.", "A field E changes the refractive index n by −n³rE/2.", "The electrons' and the ions' parts are given for the six largest entries only.", "The values leave out spin–orbit coupling."], "caution": "The crystal's structure or ground state is in some doubt; see the notes after the results.", "values": {"largest_r_pm_per_V": 2.82, "largest_n3r_pm_per_V": 254, "largest_n3r_over_the_permittivity_along_the_field_pm_per_V": 12.9, "of_the_largest_r": {"light_polarised": "at θ = 31° from z and φ = 86° from x", "field": "at θ = 37° from z and φ = 102° from x", "electrons_part_pm_per_V": 2.9, "ions_part_pm_per_V": -0.07, "clamped_permittivity_along_the_field": 23.6, "vibrations_that_give_most": [{"frequency_cm-1": 193, "part_pm_per_V": -0.14, "kinetic_energy": "62% on Ge and 31% on Au"}, {"frequency_cm-1": 171, "part_pm_per_V": 0.14, "kinetic_energy": "45% on Ge, 38% on P and 17% on Au"}, {"frequency_cm-1": 325, "part_pm_per_V": -0.07, "kinetic_energy": "84% on P"}]}, "of_the_largest_n3r": {"light_polarised": "at θ = 39° from z and φ = 104° from x", "field": "at θ = 28° from z and φ = 98° from x", "refractive_index": 4.594, "r_pm_per_V": 2.62, "electrons_part_pm_per_V": 2.57, "ions_part_pm_per_V": 0.05, "vibrations_that_give_most": [{"frequency_cm-1": 171, "part_pm_per_V": 0.15, "kinetic_energy": "45% on Ge, 38% on P and 17% on Au"}, {"frequency_cm-1": 193, "part_pm_per_V": -0.11, "kinetic_energy": "62% on Ge and 31% on Au"}]}, "of_the_largest_n3r_over_the_permittivity": {"light_polarised": "at θ = 45° from z and φ = 105° from x", "field": "at θ = 25° from z and φ = 26° from x", "refractive_index": 4.673, "r_pm_per_V": 2.2, "electrons_part_pm_per_V": 2.09, "ions_part_pm_per_V": 0.11, "clamped_permittivity_along_the_field": 17.3, "vibrations_that_give_most": [{"frequency_cm-1": 171, "part_pm_per_V": 0.14, "kinetic_energy": "45% on Ge, 38% on P and 17% on Au"}, {"frequency_cm-1": 193, "part_pm_per_V": -0.04, "kinetic_energy": "62% on Ge and 31% on Au"}]}, "r_pm_per_V": {"r32": 2.7, "r43": 2.54, "r12": -2.01, "r22": -1.13, "r61": -0.96, "r63": 0.54, "r41": -0.38, "r52": -0.3}, "electrons_parts_pm_per_V": {"r32": 2.94, "r43": 2.33, "r12": -1.29, "r22": -0.49, "r61": -0.99, "r63": 0.5}, "ions_parts_pm_per_V": {"r32": -0.24, "r43": 0.21, "r12": -0.72, "r22": -0.64, "r61": 0.03, "r63": 0.04}, "refractive_indices_for_light_polarised": {"at θ = 52° from z and φ = 0° from x": 3.66, "at θ = 38° from z and φ = 180° from x": 4.768, "along b": 4.856}}, "structure": {"cell": {"a": 7.347, "b": 6.091, "c": 6.162, "beta": 119.51}, "sites": [["Au", "4c", 0.2456, 0, 0.2577], ["Ge", "4c", 0.1901, 0.381, 0.0845], ["P", "4c", 0.1723, 0.1295, 0.579]], "relaxed_in": "r²SCAN", "starting_structure": "a guess, made by putting other elements into another crystal's structure, and relaxing or resizing it with learned potentials"}, "ground_state": {"method": "r²SCAN", "program": "dft", "energy_above_hull_meV_per_atom": 35, "magnetic_order": "none"}, "notes_on_the_results": {"notes": ["The electrons' response keeps r²SCAN's own gap, which is about 0.8 eV on its k-mesh, though a mesh can miss the band edges. The cell is clamped, as above its acoustic resonances, so the part that a piezoelectric strain adds is left out.", "The remaining notes are on the crystal's structure and ground state.", "The crystal lies 35 meV per atom above another structure of this formula, one from our own calculations in space group Cc.", "In r²SCAN, a gap as narrow as this crystal's is often half the real one, or less."]}, "run_times": {"this_property": ["r²SCAN DFPT Raman tensors and χ⁽²⁾ with their ground state (6 atoms, 100 k-points, 1,690-point k-mesh for the density and further k-points of its own for the field's response): 8.9 min on 16 vCPUs (AMD EPYC).", "r²SCAN DFPT Γ-point phonons, permittivity and Born charges with their ground state (6 atoms, 175 k-points, 972-point k-mesh for the density and further k-points of its own for the field's response): 2.9 min on 16 vCPUs (AMD EPYC).", "Together these used 3.2 vCPU-hours."]}}